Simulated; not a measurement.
{"formula": "CsGeCl3", "space_group": "R3m", "property": "relaxed structure and ground state", "method": {"name": "rev-vdW-DF2", "program": "VASP 6.6.1", "in_general": "The crystal is relaxed with density functional theory in VASP, a plane-wave PAW code, using rev-vdW-DF2, a nonlocal van der Waals functional, with spin. DFT starts from a learned potential's guess (PET-MAD or PET-OMat) where that lies near the starting structure, and from the starting structure too where the guess goes far. A few collinear magnetic orders are tried wherever a moment survives, and the relaxation keeps the starting symmetry unless such an order lowers it. All this is at 0 K, for perfectly ordered crystals, without zero-point energy, spin–orbit coupling or a Hubbard U. VASP gives the energies, forces and stresses, and our own optimiser moves the atoms and the cell, with the stress corrected for the finite cutoff."}, "values": {"volume_Å3_per_atom": 31.05, "density_g_per_cm3": 3.34, "formation_energy_eV_per_atom": -1.526, "band_gap_eV": 1.64, "least_direct_gap_eV": 1.64, "magnetic_order": "none"}, "structure": {"cell": {"a": 7.572, "c": 9.379}, "sites": [["Cs", "3a", 0, 0, 0], ["Ge", "3a", 0, 0, 0.4853], ["Cl", "9b", 0.1561, 0.8439, 0.3463]], "relaxed_in": "rev-vdW-DF2", "starting_structure": "a calculated one from the Materials Project", "before_relaxation": {"space_group": "R3m", "cell": {"a": 7.694, "c": 9.535}, "sites": [["Cs", "3a", 0, 0, 0], ["Ge", "3a", 0, 0, 0.4829], ["Cl", "9b", 0.1506, 0.8494, 0.351]]}}, "notes_on_the_results": {"notes": ["Relaxed CsGeCl₃: space group R3m, 5 atoms in the primitive cell, 31.05 Å³ per atom, 3.34 g/cm³", "Neighbours: Cs has 12 Cl (6 at 3.79, 3 at 3.80 and 3 at 3.84 Å) [CsCl₁₂ cuboctahedron]. Ge has 6 Cl (3 at 2.43 and 3 at 2.95 Å) [GeCl₃ trigonal pyramid]. Cl has 2 Ge at 2.43 and 2.95 Å (174° apart) and 4 Cs (2 at 3.79, 1 at 3.80 and 1 at 3.84 Å).", "Formation energy: −1.526 eV per atom, from bcc Cs (space group Im-3m), Ge (space group Fd-3m) and Cl₂ molecules.", "Magnetism: no moments survive from a start with parallel spins.", "Band gap (rev-vdW-DF2): 1.64 eV, direct, at the zone-boundary point k = (0, 0, 1.5). Here k is in the reciprocal axes of the conventional cell."]}, "run_times": {"this_calculation": ["VASP, rev-vdW-DF2 single point, 2 runs (5 atoms): 27 s (32 k-points, spin-polarised, light settings) and 33 s (128 k-points) on 16 vCPUs (AMD EPYC).", "The learned potential PET-OMat, finite-difference Hessian to precondition DFT's relaxation (5 atoms): 9 s on 4 vCPUs (Intel Xeon).", "VASP, rev-vdW-DF2 relaxation (5 atoms, 32 k-points, 4 steps): 75 s on 16 vCPUs (Intel Xeon).", "VASP, rev-vdW-DF2 single point with band energies (5 atoms, 54 k-points, bands at 124 k-points): 74 s on 16 vCPUs (Intel Xeon).", "Together these used 56 vCPU-minutes."]}}